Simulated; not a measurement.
{"formula": "Na2RhTeO6", "space_group": "R3", "property": "refractive index and optical absorption", "method": {"name": "r²SCAN by independent particles, moved to HSE06's gap, without excitons, local fields, phonons or spin–orbit coupling", "program": "dft", "known_error": "We have no test on magnets, and in our tests on 54 other crystals with direct gaps over 1.2 eV, it missed the refractive index measured below the gap by 3% on average."}, "notes": ["Spin–orbit coupling, which is left out, may change the gap and this spectrum.", "The onsets share the error of HSE06's gap. In our one test on a magnet of a 4d or 5d metal HSE06's gap was about 2 eV wider than the measured one, and in 44 magnetic insulators of 3d metals it missed by 0.7 eV on average.", "The remaining notes are on the crystal's structure and ground state.", "The magnetic orders were compared without spin–orbit coupling, which is strong on Rh, and can change which is lowest.", "r²SCAN can choose the wrong magnetic order, or give one to a crystal that really has none."], "caution": "Some of these results are doubtful; see the notes after them.", "values": {"refractive_index_at_long_wavelengths": 2.08, "electronic_permittivity": 4.34, "refractive_index_at_589_nm": 2.59, "refractive_index_at_589_nm_by_polarisation": {"across c": 2.8, "along c": 2.12}, "birefringence_at_long_wavelengths": 0.253, "birefringence_at_589_nm": 0.716, "abbe_number": null, "onset_of_direct_absorption_at_1_per_μm_eV": 2.07, "onset_above_band_gap_eV": 0.0, "onset_of_direct_absorption_at_10_per_μm_eV": 2.11, "direct_absorption_at_589_nm_per_μm": 9.2, "efficiency_of_an_ideal_solar_cell_0.5_μm_thick_by_direct_absorption_percent": 19.2}, "structure": {"cell": {"a": 5.238, "c": 15.808}, "sites": [["Na", "3a", 0, 0, 0], ["Na", "3a", 0, 0, 0.2817], ["Rh", "3a", 0, 0, 0.4753], ["Te", "3a", 0, 0, 0.8019], ["O", "9b", -0.0003, 0.3803, 0.0691], ["O", "9b", 0.0528, 0.7045, 0.5415]], "relaxed_in": "r²SCAN", "starting_structure": "a calculated one, made by putting other elements into a structure from the Materials Project or the Crystallography Open Database and relaxing it with the learned potential PET-OMat"}, "ground_state": {"method": "r²SCAN", "program": "dft", "energy_above_hull_meV_per_atom": 6, "magnetic_order": "antiferromagnetic", "kind_of_order_is_decided_in_this_method": false}, "notes_on_the_results": {"notes": ["Every transition is moved up by 1.47 eV, which makes the least direct gap 2.07 eV, as in HSE06. That is also its band gap.", "The transition across r²SCAN's least direct gap is forbidden or nearly so: its Kane energy 2|p|²/m is under 0.01 eV. No transition at that point up to 3.0 eV higher has a mean Kane energy of 1 eV. But absorption is strong just above that gap, so the transition across the least direct gap doesn't describe the edge.", "The polarisations' onsets lie close together: their spread, from where one reaches 1 per μm to where all do, is 0.01 eV.", "Up to 9 eV, the mean ε₂, smoothed by 0.1 eV, has peaks of 1.7 at 2.3 eV, 2.0 at 4.0 eV, 1.9 at 4.6 eV and 5.8 at 6.5 eV.", "Light of 589 nm lies above the direct gap, so the index there is the real part of a complex one, which we haven't tested and which can change fast with the wavelength. The mean index doesn't rise from 656 nm to 486, where it is 2.29 and 1.92, so it has no Abbe number.", "Sunlight (AM1.5G) offers 13.0 mA/cm² above the band gap of 2.07 eV, of which a film 500 nm thick on a mirror, with no reflection at its front, absorbs 11.8. With only the radiative loss of a perfect absorber with that gap, a film's efficiency would be 19.2%. That is as uncertain as the absorption near the edge.", "The shift exceeds the gap that it corrects, so the strength of the absorption near the edge is uncertain. Where that absorption is strong, the index is uncertain too, even at long wavelengths. In a magnet one shift for all transitions is crude, and those within an ion's own shell, which colour many such crystals, are missing. Its magnetic order, with its orbitals, has less symmetry than the given structure, and so adds to any difference between polarisations. Domains, or warmth, would average that part out. If p, d or f levels of Te form a band edge, spin–orbit coupling mixes them, which can brighten a weak or forbidden transition, though not one that parity forbids.", "The order of its spins splits polarisations that the given structure makes alike, so the spread of the onsets is unsure, and the birefringence may owe something to that order.", "The remaining notes are on the crystal's structure and ground state.", "The magnetic order is undecided, since the lowest states are too close to rank with confidence.", "The gap depends on the order: in r²SCAN and on the same k-points, another state, with a net moment of 1.0 μB per formula unit, has a gap that is 0.13 eV narrower.", "In its magnetic order, a distortion strains the crystal by up to 0.6% and shifts atoms by up to 0.06 Å, which is averaged out in the structure that is given.", "Without a U, the gap in r²SCAN of a compound with moments on an open d shell can be several times too narrow."]}, "run_times": {"this_property": ["HSE06 single point with band energies (40 atoms, 18 k-points, bands at 6 k-points, spin-polarised): 2.6 min on 32 vCPUs (Intel Xeon).", "r²SCAN single point with independent-particle optics (40 atoms, 72 k-points, 305 bands, k·p interpolation between the k-points, spin-polarised): 9.8 min on 16 vCPUs (Intel Xeon).", "r²SCAN single point with independent-particle optics (40 atoms, 72 k-points, 1 k-point for the optics, 70 empty bands, spin-polarised): 4.9 min on 16 vCPUs (Intel Xeon).", "Together these used 5.3 vCPU-hours."]}}